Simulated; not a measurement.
{"formula": "Ba2CuAmO6", "space_group": "I4/mmm", "property": "effective masses", "method": {"name": "r²SCAN without spin–orbit coupling or phonons, as the bare bands' conductivity masses, averaged over each edge's carriers at 300 K", "program": "The DFT code and BoltzTraP2 26.3.1"}, "notes": ["A carrier's mass is the harmonic mean over directions.", "The distance to the next band is the least at one k-point, among the states within 0.1 eV of the edge.", "The masses are averaged over magnetic domains.", "The moments are held in their order, which a real crystal may have lost at 300 K. Another order, even of nearly the same energy, can halve or double a heavy mass.", "Values are capped at 50 mₑ. A heavier mass is only rough, and the interpolation's noise can make it far too light.", "In reality an actinide's 5f bands are much changed by spin–orbit coupling and by correlation, which are left out, so the figures for any edge that is made of them are only a rough guide.", "The remaining notes are on the crystal's structure and ground state.", "Nearly all the compounds of Am from which the hull is built are copies of like elements' compounds, so a missing competing phase is likelier than usual.", "A partly filled 5f shell has several states in r²SCAN, and a calculation can end in one that is up to 0.1 eV per atom above the lowest, with another gap and another ranking of the magnetic orders. In our tests against measurement, r²SCAN bound trivalent americium too weakly, by about 0.8 eV for each Am atom, and tetravalent by 0.4. So it can make americium divalent where it really isn't.", "The ground state's moments on americium are the spins alone, without the orbital moments that spin–orbit coupling brings. In trivalent americium, the usual kind, the orbital moment cancels the spin, so americium may really have no moment.", "r²SCAN puts the filled 5f levels of americium too high and the empty ones too low, so the real gap may be much wider than r²SCAN's, as it was by 1.5 to 2 eV in our tests of three dioxides.", "r²SCAN can choose the wrong magnetic order, or give one to a crystal that really has none."], "caution": "Some of these results are doubtful; see the notes after them.", "values": {"electron_mass_mₑ": 7.8, "electron_masses_by_direction_mₑ": {"in the ab plane": 5.3, "along c": "over 50"}, "electron_density_of_states_mass_mₑ": 7.6, "effective_density_of_conduction_states_at_300_K_per_cm3": 5.3e+20, "distance_to_the_next_conduction_band_of_its_spin_eV": 0.55, "hole_mass_mₑ": 11, "hole_masses_by_direction_mₑ": {"in the ab plane": 8.0, "along c": "over 50"}, "hole_density_of_states_mass_mₑ": 13, "effective_density_of_valence_states_at_300_K_per_cm3": 1.2e+21, "distance_to_the_next_valence_band_of_its_spin_eV": 0.03}, "structure": {"cell": {"a": 5.748, "c": 8.74}, "sites": [["Ba", "4d", 0, 0.5, 0.25], ["Cu", "2a", 0, 0, 0], ["Am", "2b", 0, 0, 0.5], ["O", "4e", 0, 0, 0.2726], ["O", "8h", 0.239, 0.239, 0]], "relaxed_in": "r²SCAN", "starting_structure": "a guess, made by putting other elements into another crystal's structure, with its cell estimated from like compounds, by learned potentials and a fit to DFT's volumes"}, "ground_state": {"method": "r²SCAN", "program": "dft", "energy_above_hull_meV_per_atom": 9, "magnetic_order": "antiferromagnetic", "kind_of_order_is_decided_in_this_method": false}, "notes_on_the_results": {"notes": ["Electrons: 5.28 mₑ in the ab plane and 200 along c, with a harmonic mean of 7.82. Their density-of-states mass, with all bands and valleys, is 7.65 mₑ. At the edge's own wavevector, the next band of its spin lies 0.70 eV higher. Among the states within 0.1 eV of the edge, that vertical distance falls to about 0.55 eV.", "Holes: 8.03 mₑ in the ab plane and 84 along c, with a harmonic mean of 11.5. Their density-of-states mass, with all bands and valleys, is 13.0 mₑ. At the edge's own wavevector, the next band of its spin lies 0.22 eV lower. Among the states within 0.1 eV of the edge, that vertical distance falls to about 0.03 eV.", "The gap of these bands, 0.49 eV, is well under HSE06's, 1.93, so their edges may be other states than the real ones, or have other shapes.", "The real crystal may be a metal, without these band edges.", "The magnetic cell is twice as large as the crystal's primitive cell. That folds the bands, so the next band can be the same one, brought from another wavevector.", "The remaining notes are on the crystal's structure and ground state.", "The crystal's relaxation began in space group I4/m with 10 atoms in the primitive cell, and ended within 0.03 Å of the higher symmetry of space group I4/mmm.", "The magnetic order is undecided, since a last start reached a state below the one that is given, and no other orders were tried there.", "Relaxed from the opposed order's symmetrised structure, with the net moment held at 6 μB in the primitive cell, the crystal reaches a state with parallel spins that lies 13.7 meV per Cu or Am atom below the state that is given, with a gap of about 0.2 eV.", "A distortion to a lower symmetry strains the crystal by up to 0.6% and shifts atoms by up to 0.02 Å, which is averaged out in the structure that is given."], "on_the_method": {"known_error": "We have no test on magnets or on bands as narrow as its electrons' and holes', whose masses depend strongly on the functional, and whose real carriers often hop as small polarons."}}, "run_times": {"this_property": ["r²SCAN single point with band energies, 6 runs (20 atoms, 150 k-points, spin-polarised): from 29 s (bands at 1 k-point) to 2.7 min (bands at 65 k-points) on 16 vCPUs, summing to 9.9 min.", "BoltzTraP2, band interpolation and Boltzmann transport (20 atoms, 14 bands, 379 irreducible k-points): 6 s on 4 vCPUs (AMD EPYC).", "Together these used 2.6 vCPU-hours."]}}